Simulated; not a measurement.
{"step": "PH2* → PH* + H*", "face": "Mo₃Si(110)", "about": "Part of a network of reactions for the thermal atomic layer deposition of Mo3Si on itself. The slab was cut from the crystal at rev-vdW-DF2's lattice (a = 4.891 Å), and is 6.7 Å thick, with its lowest 44% of atoms held and Si outermost. In rev-vdW-DF2 it had the lowest surface energy of 15 endings of 5 low-index faces that aren't polar, each in its smallest cell, at chemical potentials midway between those of the film's equilibria with its two neighbouring solids. In rev-vdW-DF2's tests of this slab with Cl, CO and an adatom, a finer k-mesh than the energies' moved an energy of adsorption by up to 0.008 eV (0.5%), a wider cell (where the site was the same) by 0.005 eV (0.3%), and more held layers by 0.05 eV (3.1%), where the percentages are of those energies' mean size.", "method": "Plane-wave PAW DFT in our DFT code. rev-vdW-DF2 made the structures and vibrations, from starts that learned potentials proposed, and r²SCAN+rVV10, optB88-vdW and RPBE are single points on those structures. optB88-vdW is close kin to rev-vdW-DF2, so their agreement shows little, and RPBE has no dispersion, so it binds large fragments too weakly. A star marks what is adsorbed. Each fragment is alone in its cell on a clean face, where a film that grows is crowded and rough. Energies are electronic, with no zero-point energy unless they say so. The slab is Mo48Si24, with its lowest 32 atoms held, in a cell of 1.35 nm² by 22.5 Å, with a dipole correction. Its k-mesh is 2×2 shifted for structures and 3×3 shifted for energies, which are extrapolated from a Gaussian smearing of 0.2 eV. Each energy had a search for lower electronic states. rev-vdW-DF2's also tested for a magnet, and the other methods have spin only where it found one. Wavenumbers are with the slab held still, so by the reduced mass the stretch of a bond to one of its atoms is too low, by up to about half where that atom is much the lighter. Reactants and products are each at their lowest found, and apart, from runs that aren't among those timed here. Atoms count as bonded within 1.22 times the sum of their covalent radii plus 0.1 Å, and hollows of different stacking aren't told apart.", "search": "The learned potential PET-MAD began 18 scans and 40 guesses with the bonds half made, and refined the lowest, which it also tried at 24 other places. Another learned potential climbed from 32 copies of the lowest tops. DFT tried 4 of the lowest paths, and a lower one may exist. Moves between sites and conformers are taken to be faster than the step. One calculator jumped between all these structures, which is the likely cause of any warning on its trajectory's energy.", "known_errors": ["Against 15 barriers of small molecules on Ru, Rh, Ir and NiAl, derived from measurements (three are those of functionals that match molecular beams, one of them RPBE), the mean absolute error was 0.41 eV (46% of the mean size) in rev-vdW-DF2, 0.50 (55%) in r²SCAN+rVV10, 0.35 (39%) in optB88-vdW and 0.16 (18%) in RPBE. On average rev-vdW-DF2 put the 7 from the gas 0.56 eV (77%) too low, the 5 splittings on the surface 0.29 eV (31%) too low and the 3 recombinations 0.28 eV (22%) too high. In rev-vdW-DF2, 29 differences between them of over 0.2 eV (0.87 on average) were 58% off, and 86% had the right sign. So rev-vdW-DF2 missed our pass mark (0.2 eV and 25%, with differences under 50% off and 85% right in sign). RPBE met it. Trends between faces are barely tested. No measured case had a halogen, a precursor or a large ligand, or was on Mo or a silicide.", "A random 162 steps were searched again on PET-MAD alone, about three times as hard and from another seed. In rev-vdW-DF2 its top was over 0.1 eV lower (about 14% of a typical barrier) in 24, and that much higher in 11. Only 10 of the lower ones were converged saddles that lead to the products, and those were at most 0.5 eV lower.", "As a test of the program alone, VASP made r²SCAN+rVV10 single points on the same structures for 1099 steps of smaller fragments without spin. Its barriers differed from our DFT code's by a mean 0.004 eV (0.6% of their mean size), and by at most 0.03."], "outcome": "The top is a saddle that was converged on DFT's forces, with a negative curvature along its mode. DFT relaxations from its two sides gave the structures before and after it. Those could stop at 0.05 eV/Å, so either may be a shelf and no true minimum.", "top_above_the_reactants_eV": {"rev-vdW-DF2": 0.25, "r²SCAN+rVV10": 0.22, "optB88-vdW": 0.3, "RPBE": 0.34, "range": "0.12 eV, 43% of their mean size (0.08 eV without RPBE)"}, "reaction_energy_eV": {"rev-vdW-DF2": -0.36, "r²SCAN+rVV10": -0.39, "optB88-vdW": -0.28, "RPBE": -0.22, "range": "0.17 eV, 54% of their mean size (0.11 eV without RPBE)", "signs": "agree"}, "rates": {"about": "By transition-state theory, at kT/h over the highest in free energy of the top and the two sides, with no tunnelling, diffusion or count of equivalent paths. Where two fragments meet, a constant is per site, and is to be multiplied by both coverages. The adsorbate's atoms vibrate harmonically on a rigid slab, with imaginary modes and those under 50 cm⁻¹ raised to that, which understates the entropy of what is loosely bound.", "°C": [200, 300, 400], "forward": {"rev-vdW-DF2_zero_point_change_to_the_top_eV": -0.08, "rev-vdW-DF2_prefactor_over_the_top_at_300_°C_per_s": "6.0e+12", "log10_rate_constant_per_s": {"rev-vdW-DF2": [10.9, 11.3, 11.5], "r²SCAN+rVV10": [11.3, 11.6, 11.8], "optB88-vdW": [10.3, 10.8, 11.1], "RPBE": [10.0, 10.5, 10.9], "range": [1.3, 1.1, 0.9], "range_without_RPBE": [1.0, 0.8, 0.7]}}, "backward": {"rev-vdW-DF2_zero_point_change_to_the_top_eV": -0.03, "rev-vdW-DF2_prefactor_over_the_top_at_300_°C_per_s": "1.1e+13", "log10_rate_constant_per_s": {"rev-vdW-DF2": [6.8, 7.9, 8.8], "r²SCAN+rVV10": [6.7, 7.9, 8.7], "optB88-vdW": [7.0, 8.1, 8.9], "RPBE": [7.3, 8.4, 9.1], "range": [0.6, 0.5, 0.4], "range_without_RPBE": [0.3, 0.2, 0.2]}}}, "in_rev-vdW-DF2": {"apart": {"PH2*": "P to 2 Mo and 2 Si", "H*": "H to 3 Mo", "PH*": "P to 2 Mo and 1 Si; H to 1 Mo"}, "along_the_path": {"before": {"eV_against_the_top_on_the_structures_mesh": -0.01, "parting_P1–H3_Å": 1.64, "bonded": "P to 2 Mo and 1 Si; H to 1 Mo"}, "top": {"eV_against_the_top_on_the_structures_mesh": 0.0, "parting_P1–H3_Å": 1.8, "bonded": "P to 2 Mo and 1 Si; H to 1 Mo"}, "after": {"eV_against_the_top_on_the_structures_mesh": -0.28, "parting_P1–H3_Å": 2.92, "bonded": "P to 2 Mo and 2 Si; H to 1 Mo and 1 Si"}}, "at_the_top": {"bonds_to_the_slab_Å": {"P1–Si(s)": [2.21], "P1–Mo(s)": [2.41, 2.5], "H3–Mo(s)": [1.8]}, "own_bonds_Å": {"P1–H2": 1.43, "P1–H3": 1.8}, "bader_charge_e": -0.78, "bader_charges_e": {"P1": -0.14, "H2": -0.39, "H3": -0.25}, "work_function_eV": {"clean": 4.7, "with_it": 4.43}, "d_band_centre_of_the_bonded_atoms_when_clean_eV": -0.28, "largest_move_of_a_slab_atom_Å": 0.26, "wavenumbers_cm-1": "151i 236 253 346 445 511 736 1625 2290", "structure_Å": "P1 0.00 0.00 1.32; H2 -0.02 -0.19 2.74; H3 1.11 -1.42 1.33; Mo(s) 0.95 -1.47 -0.46; Mo(s) 0.19 1.58 -0.48; Si(s) -1.62 -0.73 0.01"}}, "run_times": ["a search for a fragment's poses with the learned potential PET-MAD (75 atoms): 119 s on 16 vCPUs (AMD EPYC).", "a search for a step's saddles with the learned potential PET-MAD (75 atoms): 457 s on 16 vCPUs (AMD EPYC).", "rev-vdW-DF2 search for a saddle and its ends in our DFT code, with the learned potential PET-MAD choosing the steps, 2 runs (75 atoms): 311 to 1,605 s each on 16 vCPUs (AMD EPYC, Intel Xeon).", "rev-vdW-DF2 relaxation of a slab in our DFT code (72 atoms): 31 s on 16 vCPUs (AMD EPYC).", "rev-vdW-DF2 single point on a slab in our DFT code, with a search for lower electronic states, 3 runs (72 to 75 atoms): 19 to 466 s each on 16 vCPUs (AMD EPYC).", "r²SCAN+rVV10 single point on a slab in our DFT code, with a search for lower electronic states, 2 runs (72 to 75 atoms): 95 to 121 s each on 16 vCPUs (AMD EPYC).", "optB88-vdW single point on a slab in our DFT code, with a search for lower electronic states, 2 runs (72 to 75 atoms): 30 to 40 s each on 16 vCPUs (AMD EPYC).", "RPBE single point on a slab in our DFT code, with a search for lower electronic states, 2 runs (72 to 75 atoms): 39 to 55 s each on 16 vCPUs (AMD EPYC).", "searches for saddles and their ends with a learned potential, and not DFT (75 atoms): 17 s on one shared H100.", "rev-vdW-DF2 force constants of an adsorbate by finite differences in our DFT code (75 atoms): 187 s on 16 vCPUs (AMD EPYC)."]}